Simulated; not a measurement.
{"formula": "AgMgGaTe3", "space_group": "Cm", "property": "shifts of the vibrations at Γ with pressure", "method": {"name": "harmonic modes at Γ, from force constants by displacements in r²SCAN+rVV10, in cells with 2% less and more volume, with the shape and atoms relaxed", "program": "The DFT code, with our own scripts for the modes and their slopes", "known_error": "In our tests on 14 insulators without moments, half of 62 measured slopes, all under 10 cm⁻¹ per GPa, were met within 0.4, and nine in ten within 1.1."}, "notes": ["A Grüneisen parameter is −d ln ν/d ln V, and a slope is that times the frequency over the bulk modulus, both at zero pressure and 0 K.", "Under 50 cm⁻¹ neither a Grüneisen parameter nor a slope counts as a value, since a small error in the forces can change them much.", "In our tests, two codes' Grüneisen parameters differed by up to 0.15 for lines above 170 cm⁻¹, and mostly by up to 0.4 for those from 90 to 150, and none under 90 was compared. For a line near 90 cm⁻¹ that pressure softens fast, they were −5.9 and −4.4.", "Polar modes are taken at their transverse frequencies.", "The cell's angles change too, so the axes' changes needn't add up to the volume's.", "The values leave out spin–orbit coupling.", "The remaining notes are on the crystal's structure and ground state.", "r²SCAN+rVV10 puts Cu's and Ag's filled d levels too high, so such a compound's gap is typically 0.6 to 1.1 eV too narrow, and can close."], "structure": {"cell": {"a": 14.784, "b": 4.408, "c": 6.409, "beta": 115.9}, "sites": [["Ag", "2a", 0, 0, 0], ["Mg", "2a", 0.328, 0, 0.3292], ["Ga", "2a", 0.6594, 0, 0.6423], ["Te", "2a", 0.1619, 0, 0.8896], ["Te", "2a", 0.4988, 0, 0.2574], ["Te", "2a", 0.8239, 0, 0.5852]], "relaxed_in": "r²SCAN+rVV10", "starting_structure": "a calculated one, made by putting other elements into a structure from the Materials Project or the Crystallography Open Database and relaxing it with the learned potential PET-OMat"}, "values": {"highest_mode_slope_cm-1_per_GPa": 9.7, "highest_mode_gruneisen_parameter": 1.6, "least_gruneisen_parameter_of_modes_from_50_cm-1": -1.6, "modes": [{"frequency_cm-1": 29, "symmetry": "A″", "allowed_in": "Raman and infrared", "gruneisen_parameter": null, "slope_cm-1_per_GPa": null, "kinetic_energy_and_motion": "Te 56%, Ag 35%"}, {"frequency_cm-1": 55, "symmetry": "A″", "allowed_in": "Raman and infrared", "gruneisen_parameter": -1.6, "slope_cm-1_per_GPa": -1.9, "kinetic_energy_and_motion": "Te 67%, Ga 23%"}, {"frequency_cm-1": 58, "symmetry": "A′", "allowed_in": "Raman and infrared", "gruneisen_parameter": 0.0, "slope_cm-1_per_GPa": -0.1, "kinetic_energy_and_motion": "Ag 45%, Te 42%"}, {"frequency_cm-1": 68, "symmetry": "A′", "allowed_in": "Raman and infrared", "gruneisen_parameter": -0.1, "slope_cm-1_per_GPa": -0.1, "kinetic_energy_and_motion": "Te 49%, Ag 33%"}, {"frequency_cm-1": 109, "symmetry": "A′", "allowed_in": "Raman and infrared", "gruneisen_parameter": 1.5, "slope_cm-1_per_GPa": 3.7, "kinetic_energy_and_motion": "Te 93%"}, {"frequency_cm-1": 122, "symmetry": "A′", "allowed_in": "Raman and infrared", "gruneisen_parameter": 2.1, "slope_cm-1_per_GPa": 5.9, "kinetic_energy_and_motion": "Te 58%, Ag 34%"}, {"frequency_cm-1": 125, "symmetry": "A′", "allowed_in": "Raman and infrared", "gruneisen_parameter": 1.8, "slope_cm-1_per_GPa": 5.2, "kinetic_energy_and_motion": "Te 50%, Ag 43%"}, {"frequency_cm-1": 135, "symmetry": "A″", "allowed_in": "Raman and infrared", "gruneisen_parameter": 1.8, "slope_cm-1_per_GPa": 5.4, "kinetic_energy_and_motion": "Te 54%, Ag 45%"}, {"frequency_cm-1": 139, "symmetry": "A′", "allowed_in": "Raman and infrared", "gruneisen_parameter": 1.5, "slope_cm-1_per_GPa": 4.6, "kinetic_energy_and_motion": "Te 95%"}, {"frequency_cm-1": 158, "symmetry": "A″", "allowed_in": "Raman and infrared", "gruneisen_parameter": 2.2, "slope_cm-1_per_GPa": 8.0, "kinetic_energy_and_motion": "Ga 60%, Te 40%; stretches Ga–Te"}, {"frequency_cm-1": 204, "symmetry": "A′", "allowed_in": "Raman and infrared", "gruneisen_parameter": 1.24, "slope_cm-1_per_GPa": 5.7, "kinetic_energy_and_motion": "Ga 70%, Te 30%; stretches Ga–Te"}, {"frequency_cm-1": 222, "symmetry": "A′", "allowed_in": "Raman and infrared", "gruneisen_parameter": 1.17, "slope_cm-1_per_GPa": 5.9, "kinetic_energy_and_motion": "Ga 71%, Te 29%; stretches Ga–Te"}, {"frequency_cm-1": 239, "symmetry": "A′", "allowed_in": "Raman and infrared", "gruneisen_parameter": 1.77, "slope_cm-1_per_GPa": 9.6, "kinetic_energy_and_motion": "Mg 86%"}, {"frequency_cm-1": 250, "symmetry": "A″", "allowed_in": "Raman and infrared", "gruneisen_parameter": 1.6, "slope_cm-1_per_GPa": 9.1, "kinetic_energy_and_motion": "Mg 83%, Te 17%"}, {"frequency_cm-1": 269, "symmetry": "A′", "allowed_in": "Raman and infrared", "gruneisen_parameter": 1.6, "slope_cm-1_per_GPa": 9.7, "kinetic_energy_and_motion": "Mg 89%"}], "bulk_modulus_GPa": 44, "percent_change_of_axes_for_1_percent_of_volume": {"a": 0.31, "b": 0.39, "c": 0.28}}, "ground_state": {"method": "r²SCAN+rVV10", "program": "dft", "energy_above_hull_meV_per_atom": 31, "magnetic_order": "none"}, "notes_on_the_results": {"notes": ["A separate calculation of its harmonic spectrum, by frozen waves, found no imaginary mode at its own wavevectors."]}, "run_times": {"this_property": ["r²SCAN+rVV10 relaxation in a fixed cell, 7 runs (6 atoms, 192 k-points): from 11 s (3 steps) to 24 s (5 steps) on 16 vCPUs (AMD EPYC), summing to 2.0 min.", "r²SCAN+rVV10 finite-difference Γ-point phonons with their ground state, 4 runs (6 atoms): from 3.0 min (192 k-points) to 17 min (972 k-points) on 16 vCPUs (Intel Xeon), summing to 43 min.", "Together these used 12 vCPU-hours."]}}